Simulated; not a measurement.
{"formula": "MnC2O4·2H2O", "space_group": "C2/c", "property": "magnetic ground state among collinear orders", "method": {"name": "r²SCAN+U+rVV10 (U = 1.7 eV on Mn)", "program": "dft", "known_error": "On oxides and halides with a U in our tests, it told rightly whether a magnet has a net moment or is an antiferromagnet in 158 of 184, missed measured ordered moments by 0.3 μB on average, and gave an order to 10 of 11 that really have none. Its competing phases and elements may have used one too. Put on one zero, their energies agreed within 0.13 meV per atom in nine of ten, but about one magnetic run in fifty ended in another state."}, "notes": ["The moments are spins alone, and a site's is that within a sphere whose radius is about 0.4 of its atom's shortest bond.", "In our tests on oxides of divalent Mn or Ni, the gap in r²SCAN with a U was mostly too narrow, by up to 1.8 eV."], "caution": "Some of these results are doubtful; see the notes after them.", "values": {"magnetic_order": "antiferromagnetic", "kind_of_order_is_decided_in_this_method": true, "net_moment_μB_per_formula_unit": 0.0, "site_moments_μB": {"Mn": [4.28, -4.28]}, "list_of_orders": [{"order": "the ground state's order (spins opposed in half of the Mn–Mn pairs at 4.72 Å and all at 5.32 Å)", "energy_meV_per_magnetic_atom": -4.1}, {"order": "spins opposed in all of the Mn–Mn pairs at 4.72 Å and half at 5.32 Å", "energy_meV_per_magnetic_atom": -4.1}, {"order": "spins opposed in none of the Mn–Mn pairs at 4.72 Å and half at 5.32 Å", "energy_meV_per_magnetic_atom": -4.1}, {"order": "spins opposed in half of the Mn–Mn pairs at 4.72 Å and none at 5.32 Å", "energy_meV_per_magnetic_atom": -4.0}, {"order": "parallel spins", "energy_meV_per_magnetic_atom": 0}]}, "structure": {"cell": {"a": 11.062, "b": 5.664, "c": 9.366, "beta": 124.23}, "sites": [["Mn", "4e", 0, 0.0549, 0.25], ["H", "8f", 0.1774, 0.1636, 0.1474], ["H", "8f", 0.2236, 0.3822, 0.6508], ["C", "8f", 0.0513, 0.444, 0.8503], ["O", "8f", 0.0884, 0.3589, 0.4245], ["O", "8f", 0.0892, 0.2464, 0.9229], ["O", "8f", 0.1929, 0.0577, 0.2388]], "relaxed_in": "r²SCAN+U+rVV10 (U = 1.7 eV on Mn)", "starting_structure": "a measured one from the Crystallography Open Database"}, "ground_state": {"method": "r²SCAN+U+rVV10", "program": "dft", "energy_above_hull_meV_per_atom": 49}, "notes_on_the_results": {"notes": ["By their coarse meshes of k-points, the list's energies can be several meV off.", "Its volume ends 7% smaller than in the measured structure from which it began. The calculation leaves out thermal and zero-point expansion.", "Spins are opposed in half of the Mn–Mn pairs at 4.72 Å and in all at 5.32 Å. The spins form (1 1 −1) layers 1.9 to 2.9 Å apart, two up and two down.", "This is the lowest state found from ten collinear starts. The list's distances and energies, per Mn, are from rougher runs with fewer k-points, on the structure relaxed from parallel spins. With the two compared states relaxed and with the full k-points, this state lies 4.1 meV per Mn below parallel spins. The list leaves out further states, from −0.1 up."]}}